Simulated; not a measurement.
{"formula": "BaGaAlO4", "space_group": "C2", "property": "electric field gradients and quadrupole couplings", "method": {"name": "r²SCAN", "program": "dft", "known_error": "In our tests on 74 crystals, 83 quadrupole couplings of various elements lay typically 10% from the measured ones, and within 25% four times in five, though small ones can be far off."}, "notes": ["The gradients are for atoms at rest. Vzz is the tensor's principal value of largest size. A coupling is the size of eQVzz/h, for the isotope's tabulated quadrupole moment Q (Stone, IAEA, INDC(NDS)-0833, 2021). A site's number counts its element's sites in the structure's order.", "The remaining notes are on the crystal's structure and ground state.", "The gap in r²SCAN is typically 20 to 30% too narrow, by our tests."], "caution": "Some of these results are doubtful; see the notes after them.", "structure": {"cell": {"a": 9.174, "b": 5.258, "c": 8.92, "beta": 91.87}, "sites": [["Ba", "4c", 0.008, 0, 0.2401], ["Ga", "4c", 0.1655, 0.4706, 0.5552], ["Al", "4c", 0.1669, 0.5218, 0.9451], ["O", "2a", 0, 0.6474, 0], ["O", "2b", 0, 0.2889, 0.5], ["O", "4c", 0.1657, 0.5812, 0.7508], ["O", "4c", 0.1794, 0.7488, 0.4356], ["O", "4c", 0.1829, 0.1938, 0.9804]], "relaxed_in": "r²SCAN", "starting_structure": "a calculated one from the Materials Project"}, "values": {"sites": {"Ba": {"Vzz_1e21_V_per_m2": -13.1, "asymmetry": 0.51, "isotope": "137Ba", "quadrupole_coupling_size_MHz": 74.8, "highest_NQR_line_MHz": 39.0}, "Ga": {"Vzz_1e21_V_per_m2": -3.19, "asymmetry": 0.8, "isotope": "69Ga", "quadrupole_coupling_size_MHz": 13.2, "highest_NQR_line_MHz": 7.28}, "Al": {"Vzz_1e21_V_per_m2": 0.81, "asymmetry": 0.19, "Vzz_axis": "at 68° to its shortest bond (to O)", "isotope": "27Al", "quadrupole_coupling_size_MHz": 2.86, "highest_NQR_line_MHz": 0.852}, "O1": {"Vzz_1e21_V_per_m2": 2.94, "asymmetry": 0.44, "isotope": "17O", "quadrupole_coupling_size_MHz": 1.82, "highest_NQR_line_MHz": 0.527}, "O2": {"Vzz_1e21_V_per_m2": 6.6, "asymmetry": 0.66, "isotope": "17O", "quadrupole_coupling_size_MHz": 4.09, "highest_NQR_line_MHz": 1.14}, "O3": {"Vzz_1e21_V_per_m2": 5.78, "asymmetry": 0.18, "isotope": "17O", "quadrupole_coupling_size_MHz": 3.58, "highest_NQR_line_MHz": 1.07}, "O4": {"Vzz_1e21_V_per_m2": 6.88, "asymmetry": 0.6, "isotope": "17O", "quadrupole_coupling_size_MHz": 4.26, "highest_NQR_line_MHz": 1.2}, "O5": {"Vzz_1e21_V_per_m2": 3.01, "asymmetry": 0.46, "isotope": "17O", "quadrupole_coupling_size_MHz": 1.86, "highest_NQR_line_MHz": 0.538}}}, "ground_state": {"method": "r²SCAN", "program": "dft", "energy_above_hull_meV_per_atom": 14, "magnetic_order": "none"}, "notes_on_the_results": {"notes": ["By Löwdin's projections, Al's p orbital along the axis of Vzz holds 0.41 electrons, and the two across it 0.42 each on average. These counts move charge from anions to cations, so they compare only between sites with like neighbours, and to about 0.03 electron. In our tests an imbalance of under 0.2 electron followed the gradient poorly.", "Where the asymmetry is near 1, Vzz's sign and axis say little.", "The remaining notes are on the crystal's structure and ground state.", "The crystal's relaxation moved far from the starting structure."]}, "run_times": {"this_property": ["r²SCAN single point with electric field gradients (14 atoms, 180 k-points): 24 s on 4 vCPUs (AMD EPYC).", "r²SCAN single point (14 atoms, 180 k-points): 38 s on 4 vCPUs (AMD EPYC).", "Together these used 4.1 vCPU-minutes."]}}